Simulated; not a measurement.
{"formula": "MgVCl4", "space_group": "P2/m", "property": "band gap", "method": {"name": "HSE06, without phonons or spin–orbit coupling", "program": "dft", "known_error": "In our tests on 44 magnetic insulators of 3d metals, HSE06 missed the measured gap, mostly an edge of absorption, by 0.7 eV on average, and was usually too wide."}, "notes": ["Whether the gap is direct is judged in the zone of the magnetic cell, which is twice as large as the crystal's primitive cell and folds its bands.", "Excitations within a partly filled d shell can absorb light far below this gap.", "The remaining notes are on the crystal's structure and ground state.", "r²SCAN+U+rVV10 can choose the wrong magnetic order, or give one to a crystal that really has none."], "structure": {"cell": {"a": 6.268, "b": 3.596, "c": 5.807, "beta": 89.79}, "sites": [["Mg", "1a", 0, 0, 0], ["V", "1e", 0.5, 0.5, 0], ["Cl", "2m", 0.3331, 0, 0.7626], ["Cl", "2n", 0.1667, 0.5, 0.2364]], "relaxed_in": "r²SCAN+U+rVV10 (U = 1 eV on V)", "starting_structure": "a calculated one from the Alexandria database"}, "values": {"band_gap_eV": 4.6, "gap_type": "direct", "least_direct_gap_eV": 4.6, "sizes_of_the_largest_moments_within_atomic_spheres_μB": {"V": 2.49}}, "ground_state": {"method": "r²SCAN+U+rVV10", "program": "dft", "energy_above_hull_meV_per_atom": 0, "band_gap_eV": 3.49, "magnetic_order": "antiferromagnetic"}, "run_times": {"this_property": ["HSE06 single point with band energies (12 atoms, 3×3×3 k-mesh, bands at 8 k-points, spin-polarised): 34 s on 16 vCPUs (Intel Xeon)."]}}